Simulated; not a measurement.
{"formula": "CaCuF5", "space_group": "C2/c", "property": "orbital make-up of the electronic states", "method": {"name": "r²SCAN, with Löwdin's projections of the states", "program": "our DFT code", "known_error": "In our tests on 61 crystals, our DFT code and VASP agreed within 0.05 eV on a centre and 1 point on a share nine times in ten, but another choice of orbitals often changes a share by 10 to 60% of itself, and typically moves a centre by 0.1 eV, or by 0.3 for an early metal's d and 0.7 for a metal's p."}, "notes": ["Our DFT code projects the states on free atoms' orbitals, made orthogonal by Löwdin's method, and our own script averages over energy, so counts and shares are approximate.", "A shell's centre is the mean energy of the middle 80% of its filled states, over all its element's atoms, and its marks are the means around their 10% and 90% points. Its count includes its share of the bonds, so a formally empty shell has one too.", "What a shell has below the lowest energy that is counted, as in the 2s bands of N, O and F, is left out, so its count can be short.", "Energies are from the valence-band top, and states are counted down to −12 eV. A shell may have gaps between its marks, so its centre is a mean and needn't be a level. Weight in a distant band can pull a mark far out, and the centre too.", "The shares of the highest filled and the lowest empty state are means over any states that are degenerate with them. Those within 0.3 eV can differ, since a flatter band nearby can outweigh that state.", "The rest of the states lies in shells that aren't named, such as most elements' outer s, or in no orbital, as between the atoms. Most metals' empty p shells aren't projected on, so their neighbours' counts and shares take in part of that weight.", "The empty d shell of Ca is projected on for the shares, and not for the counts.", "The d shell of Ca is wide enough to take in part of the neighbours' states, so its weight in the filled states can be too high.", "The remaining notes are on the crystal's structure and ground state.", "r²SCAN can choose the wrong magnetic order, or give one to a crystal that really has none."], "caution": "The crystal's structure or ground state is in some doubt; see the notes after the results.", "values": {"filled_shells": {"Cu 3d": {"electrons_per_atom": 8.6, "centre_eV": -3.41, "lower_mark_eV": -5.5, "upper_mark_eV": -0.9}, "F 2p": {"electrons_per_atom": 5.7, "centre_eV": -1.98, "lower_mark_eV": -4.4, "upper_mark_eV": -0.5}}, "shares_within_0.3_eV_of_the_valence_band_top_percent": {"F 2p": 68, "Cu 3d": 28, "Ca 3d": 1, "the rest": 3}, "shares_within_0.3_eV_of_the_conduction_band_bottom_percent": {"Cu 3d": 60, "F 2p": 36, "Ca 3d": 1, "the rest": 3}, "shares_of_the_highest_filled_state_percent": {"F 2p": 70, "Cu 3d": 27, "the rest": 3}, "shares_of_the_lowest_empty_state_percent": {"Cu 3d": 63, "F 2p": 33, "the rest": 3}}, "structure": {"cell": {"a": 8.902, "b": 6.374, "c": 7.491, "beta": 114.99}, "sites": [["Ca", "4e", 0, 0.454, 0.25], ["Cu", "4a", 0, 0, 0], ["F", "4e", 0, 0.0663, 0.25], ["F", "8f", 0.0132, 0.293, 0.9747], ["F", "8f", 0.2278, 0.0221, 0.6173]], "relaxed_in": "r²SCAN", "starting_structure": "a calculated one from the Materials Project"}, "ground_state": {"method": "r²SCAN", "program": "our DFT code", "energy_above_hull_meV_per_atom": 9, "magnetic_order": "antiferromagnetic"}, "notes_on_the_results": {"notes": ["The remaining notes are on the crystal's structure and ground state.", "Without a U, the gap in r²SCAN of a compound with moments on an open d shell can be several times too narrow."]}, "run_times": {"this_property": ["Our DFT code, r²SCAN single point with density of states, 2 runs (28 atoms, 60 k-points, 528-point k-mesh for the density of states, spin-polarised): 2.0 to 2.2 min each on 16 vCPUs (AMD EPYC).", "Of these, the runs added for the analysis of the shells (methods run: r²SCAN) used 33 vCPU-minutes.", "Of these, the runs added for the analysis of the band edges (methods run: r²SCAN) used 35 vCPU-minutes.", "A calculation may also rest on runs that weren't added for it."]}}